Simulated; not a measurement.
{"formula": "Mn2Fe3V(PO4)6", "space_group": "R3", "property": "effective masses", "method": {"name": "r²SCAN+U without spin–orbit coupling or phonons, as the bare bands' conductivity masses, averaged over each edge's carriers at 300 K", "program": "The DFT code and BoltzTraP2 26.3.1"}, "notes": ["A carrier's mass is the harmonic mean over directions.", "The distance to the next band is the least at one k-point, among the states within 0.1 eV of the edge.", "A density-of-states mass is that of one band with both spins which would hold as many carriers.", "The moments are held in their order, which a real crystal may have lost at 300 K. Another order, even of nearly the same energy, can halve or double a heavy mass.", "Values are capped at 50 mₑ. A heavier mass is only rough, and the interpolation's noise can make it far too light.", "These masses can depend strongly on the U, and with the same U two codes differed by a quarter in one of our tests. Real carriers in such a crystal may hop as small polarons, which are left out.", "Coordinates of k are in the reciprocal axes of the conventional cell.", "The remaining notes are on the crystal's structure and ground state.", "In our tests on oxides, the gap in r²SCAN with a U missed measured ones by 0.5 eV on average, and was about as often too wide as too narrow.", "r²SCAN+U can choose the wrong magnetic order, or give one to a crystal that really has none."], "caution": "Some of these results are doubtful; see the notes after them.", "values": {"electron_mass_mₑ": "over 50", "electron_masses_by_direction_mₑ": {"in the ab plane": "over 50", "along c": "over 50"}, "electron_density_of_states_mass_mₑ": 17, "effective_density_of_conduction_states_at_300_K_per_cm3": 1.7e+21, "conduction_bottom_at": "zone-boundary point k = (0, 0, 1.5)", "distance_to_the_next_conduction_band_of_its_spin_eV": 0.15, "distance_to_the_conduction_bottom_of_the_other_spin_eV": 0.03, "hole_mass_mₑ": 5.4, "hole_masses_by_direction_mₑ": {"in the ab plane": 12, "along c": 2.5}, "hole_density_of_states_mass_mₑ": 7.5, "effective_density_of_valence_states_at_300_K_per_cm3": 5.1e+20, "valence_top_at": "Γ", "distance_to_the_next_valence_band_of_its_spin_eV": 0.0, "distance_to_the_valence_top_of_the_other_spin_eV": 0.38}, "structure": {"cell": {"a": 8.555, "c": 20.865}, "sites": [["Mn", "3a", 0, 0, -0.0008], ["Mn", "3a", 0, 0, 0.4996], ["Fe", "3a", 0, 0, 0.144], ["Fe", "3a", 0, 0, 0.3528], ["Fe", "3a", 0, 0, 0.6418], ["V", "3a", 0, 0, 0.8515], ["P", "9b", 0.0411, 0.6706, 0.9141], ["P", "9b", 0.0409, 0.3727, 0.4135], ["O", "9b", 0.0074, 0.1834, 0.8071], ["O", "9b", 0.0116, 0.8379, 0.9157], ["O", "9b", 0.0285, 0.1903, 0.424], ["O", "9b", 0.1427, 0.6771, 0.8541], ["O", "9b", 0.1427, 0.6836, 0.9755], ["O", "9b", 0.1436, 0.4677, 0.3542], ["O", "9b", 0.1644, 0.6839, 0.2428], ["O", "9b", 0.167, 0.4793, 0.743]], "relaxed_in": "r²SCAN+U (U = 1.7 eV on Mn, 2.5 eV on Fe and 1 eV on V)", "starting_structure": "a calculated one from the Materials Project"}, "ground_state": {"method": "r²SCAN+U", "program": "dft", "energy_above_hull_meV_per_atom": 18, "magnetic_order": "ferrimagnetic"}, "notes_on_the_results": {"notes": ["Electrons, whose edge lies at the zone-boundary point k = (0, 0, 1.5): 430 mₑ in the ab plane and 340 along c, with a harmonic mean of 400. Their density-of-states mass, that of one band with both spins which would hold as many carriers as all their valleys do, is 16.8 mₑ. At the edge's own wavevector, the next band of its spin lies 0.20 eV higher. Among the states within 0.1 eV of the edge, that vertical distance falls to about 0.15 eV. The other spin's edge lies about 0.03 eV higher.", "Two bands of one spin meet at the valence top, to within 5 meV.", "The gap of these bands, 0.92 eV, is well under HSE06's, 1.78, but HSE06 can overstate the gaps of such compounds, so either may be the nearer."], "on_the_method": {"known_error": "We have no test on magnets or on bands as narrow as its electrons' and holes', whose masses depend strongly on the functional and the U, and whose real carriers often hop as small polarons."}}, "run_times": {"this_property": ["r²SCAN+U single point with band energies, 6 runs (36 atoms, 98 k-points, spin-polarised): from 26 s (bands at 1 k-point) to 5.2 min (bands at 320 k-points) on 16 vCPUs (AMD EPYC), summing to 18 min.", "BoltzTraP2, band interpolation and Boltzmann transport (36 atoms, 10 bands, 432 irreducible k-points): 4 s on 4 vCPUs (AMD EPYC).", "Together these used 4.9 vCPU-hours."]}}